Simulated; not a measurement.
{"formula": "C19H14Cl3N2ORh", "space_group": "P-1", "property": "orbital make-up of the electronic states", "method": {"name": "r²SCAN+rVV10, with Löwdin's projections of the states", "program": "our DFT code", "known_error": "In our tests on 61 crystals, our DFT code and VASP agreed within 0.05 eV on a centre and 1 point on a share nine times in ten, but another choice of orbitals often changes a share by 10 to 60% of itself, and typically moves a centre by 0.1 eV, or by 0.3 for an early metal's d and 0.7 for a metal's p."}, "notes": ["Our DFT code projects the states on free atoms' orbitals, made orthogonal by Löwdin's method, and our own script averages over energy, so counts and shares are approximate.", "A shell's centre is the mean energy of the middle 80% of its filled states, over all its element's atoms, and its marks are the means around their 10% and 90% points. Its count includes its share of the bonds, so a formally empty shell has one too.", "Energies are from the valence-band top, and states are counted down to −12 eV. A shell may have gaps between its marks, so its centre is a mean and needn't be a level. Weight in a distant band can pull a mark far out, and the centre too.", "The shares of the highest filled and the lowest empty state are means over any states that are degenerate with them. Those within 0.3 eV can differ, since a flatter band nearby can outweigh that state.", "The rest of the states lies in shells that aren't named, such as most elements' outer s, or in no orbital, as between the atoms. Most metals' empty p shells aren't projected on, so their neighbours' counts and shares take in part of that weight.", "The remaining notes are on the crystal's structure and ground state.", "In a crystal of molecules, the gap in r²SCAN+rVV10 was typically 35 to 45% narrower than by G₀W₀ in our tests."], "caution": "Some of these results are doubtful; see the notes after them.", "structure": {"cell": {"a": 7.071, "b": 7.785, "c": 16.531, "alpha": 103.07, "beta": 92.73, "gamma": 95.21}, "sites": [["N", "2i", 0.1719, 0.1929, 0.4226], ["N", "2i", 0.2761, 0.6511, 0.4998], ["H", "2i", 0.0975, 0.7439, 0.3751], ["H", "2i", 0.1381, 0.7415, 0.0361], ["H", "2i", 0.1613, 0.4225, 0.0366], ["H", "2i", 0.224, 0.1423, 0.6178], ["H", "2i", 0.2378, 0.4799, 0.8324], ["H", "2i", 0.2723, 0.5967, 0.2229], ["H", "2i", 0.2824, 0.4839, 0.3512], ["H", "2i", 0.2997, 0.8886, 0.8118], ["H", "2i", 0.325, 0.6081, 0.6978], ["H", "2i", 0.3676, 0.8942, 0.9613], ["H", "2i", 0.3841, 0.1026, 0.4858], ["H", "2i", 0.3729, 0.323, 0.7658], ["H", "2i", 0.4001, 0.4151, 0.1866], ["H", "2i", 0.4853, 0.5669, 0.5668], ["Rh", "2i", 0.2664, 0.1355, 0.3008], ["C", "2i", -0.0002, 0.2601, 0.4257], ["C", "2i", 0.0198, 0.7584, 0.4309], ["C", "2i", 0.0339, 0.7244, 0.8037], ["C", "2i", 0.0429, 0.2975, 0.2827], ["C", "2i", 0.0602, 0.3575, 0.0702], ["C", "2i", 0.0769, 0.6975, 0.647], ["C", "2i", 0.0964, 0.3634, 0.1539], ["C", "2i", 0.1028, 0.7145, 0.5018], ["C", "2i", 0.1085, 0.735, 0.9705], ["C", "2i", 0.1551, 0.178, 0.565], ["C", "2i", 0.202, 0.8174, 0.8444], ["C", "2i", 0.2272, 0.3967, 0.2922], ["C", "2i", 0.2385, 0.8214, 0.9282], ["C", "2i", 0.2473, 0.155, 0.4906], ["C", "2i", 0.256, 0.6411, 0.6442], ["C", "2i", 0.265, 0.4517, 0.2117], ["C", "2i", 0.2804, 0.3465, 0.8169], ["C", "2i", 0.3153, 0.07, 0.1916], ["C", "2i", 0.3474, 0.6185, 0.5693], ["O", "2i", 0.3381, 0.0266, 0.1221], ["Cl", "2i", 0.07, 0.1964, 0.7855], ["Cl", "2i", 0.407, 0.3109, 0.9058], ["Cl", "2i", 0.4344, 0.9087, 0.332]], "relaxed_in": "r²SCAN+rVV10", "starting_structure": "a measured one from the Crystallography Open Database"}, "values": {"filled_shells": {"N 2p": {"electrons_per_atom": 3.5, "centre_eV": -4.51, "lower_mark_eV": -9.3, "upper_mark_eV": -1.2}, "H 1s": {"electrons_per_atom": 0.7, "centre_eV": -5.99, "lower_mark_eV": -10.1, "upper_mark_eV": -2.8}, "Rh 4d": {"electrons_per_atom": 7.9, "centre_eV": -1.64, "lower_mark_eV": -5.8, "upper_mark_eV": 0.0}, "C 2p": {"electrons_per_atom": 2.7, "centre_eV": -5.13, "lower_mark_eV": -9.4, "upper_mark_eV": -1.4}, "O 2p": {"electrons_per_atom": 4.4, "centre_eV": -6.31, "lower_mark_eV": -9.0, "upper_mark_eV": -3.2}, "Cl 3p": {"electrons_per_atom": 5.3, "centre_eV": -2.68, "lower_mark_eV": -6.0, "upper_mark_eV": -1.1}}, "shares_within_0.3_eV_of_the_valence_band_top_percent": {"Rh 4d": 51, "C 2p": 32, "Cl 3p": 8, "N 2p": 2, "H 1s": 1, "the rest": 7}, "shares_within_0.3_eV_of_the_conduction_band_bottom_percent": {"C 2p": 67, "N 2p": 24, "Rh 4d": 3, "Cl 3p": 1, "O 2p": 1, "the rest": 4}, "shares_of_the_highest_filled_state_percent": {"Rh 4d": 73, "C 2p": 10, "Cl 3p": 6, "N 2p": 1, "the rest": 9}, "shares_of_the_lowest_empty_state_percent": {"C 2p": 67, "N 2p": 25, "Rh 4d": 2, "O 2p": 1, "the rest": 5}}, "ground_state": {"method": "r²SCAN+rVV10", "program": "our DFT code", "energy_above_hull_meV_per_atom": 259, "magnetic_order": "none"}, "notes_on_the_results": {"notes": ["What a shell has below the lowest energy that is counted, as in the 2s bands of N, O and F, is left out, so its count can be short. That limit may run through a band here, so the marks and centres of H 1s may depend on it."]}, "run_times": {"this_property": ["Our DFT code, r²SCAN+rVV10 single point with density of states (80 atoms, 48 k-points, 256-point k-mesh for the density of states): 12 min on 16 vCPUs (Intel Xeon)."]}}